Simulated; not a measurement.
{"formula": "C38H30N2O2", "space_group": "P-1", "property": "relaxed structure and formation energy", "method": {"name": "r²SCAN+rVV10", "program": "dft", "known_error": "On molecular and organic crystals with hydrogen in our tests, none with a Hubbard U, it put 14 formation energies 0.1 eV per atom below their measured enthalpies, and made volumes 5% too small, on average. Its competing phases and elements may have used any of our builds. Put on one zero, their energies agreed within 0.13 meV per atom in nine of ten, but about one magnetic run in fifty ended in another state."}, "notes": ["The hull is built from a list of measured and predicted phases of these elements, in the same method. Most of those were relaxed by a learned potential and then loosely by DFT, which in a few left the potential's cell as it was.", "The formation energy leaves out zero-point energy, which matters with so much hydrogen.", "The cohesive energy is relative to free atoms, and not to free molecules.", "An organic compound can lie far above the hull and still keep, since its bonds change only over high barriers.", "The groups are judged by their atoms' distances, and leave out bonds to metals.", "A label such as C1 counts that element's sites, in the structure's order.", "The formation energy is relative to graphite, H₂ molecules, O₂ molecules and N₂ molecules.", "Our list of phases has no other structure of this formula, so none was compared.", "In a crystal of molecules, the gap in r²SCAN+rVV10 was typically 35 to 45% narrower than by G₀W₀ in our tests."], "values": {"formation_energy_eV_per_atom": -0.015, "energy_above_hull_meV_per_atom": 205, "cohesive_energy_eV_per_atom": 5.27, "band_gap_eV": 2.15, "gap_is_direct": false, "least_direct_gap_eV": 2.18, "density_g_per_cm3": 1.34, "volume_Å3_per_atom": 9.39, "magnetic_order": "none", "covalent_groups_of_non_metals_per_formula_unit": {"C38H30N2O2": 1}, "dimensions_of_bonding": 0, "is_polar": false, "nearest_neighbours_Å": {"H–O": 0.98, "C–H": 1.08, "N–N": 1.26, "C–C": 1.38, "C–O": 1.43}, "neighbours": {"C1, C5 and C6": "3 C at 1.38 to 1.53 Å", "C2, C3, C7, C8, C9, C10, C11, C12, C13, C14, C15, C16, C17 and C19": "1 H at 1.08 to 1.09 Å and 2 C at 1.38 to 1.40 Å (C–C–C 119 to 121°)", "C4": "1 O at 1.43 Å and 3 C at 1.53 Å", "C18": "2 C at 1.39 and 1.40 Å and 1 N at 1.41 Å", "H1, H2, H3, H4, H5, H6, H7, H8, H9, H11, H12, H13, H14 and H15": "1 C at 1.08 to 1.09 Å", "H10": "1 O at 0.98 Å, facing 1 N at 1.94 Å (O–H···N 168°)", "O": "1 H at 0.98 Å and 1 C at 1.43 Å", "N": "1 N at 1.26 Å and 1 C at 1.41 Å (N–N–C 115°)"}, "lowest_mixture_of_other_formulas": [{"formula": "C", "share_of_atoms": 0.458}, {"formula": "CH4", "space_group": "I-43m", "share_of_atoms": 0.347, "formation_energy_eV_per_atom": -0.258, "structure_is_from": "the Materials Project"}, {"formula": "NH3·H2O", "space_group": "Pbca", "share_of_atoms": 0.194, "formation_energy_eV_per_atom": -0.675}], "energy_above_that_mixture_meV_per_atom": 205}, "structure": {"cell": {"a": 5.846, "b": 8.529, "c": 14.434, "alpha": 88.5, "beta": 84.79, "gamma": 70.54}, "sites": [["C", "2i", 0.0078, 0.3944, 0.173], ["C", "2i", 0.0651, 0.6864, 0.9777], ["C", "2i", 0.0493, 0.2422, 0.3708], ["C", "2i", 0.0936, 0.5138, 0.7348], ["C", "2i", 0.0593, 0.3994, 0.3444], ["C", "2i", 0.1119, 0.3313, 0.7482], ["C", "2i", 0.1595, -0.0025, 0.7841], ["C", "2i", 0.0662, 0.8786, 0.2003], ["C", "2i", 0.09, 0.7132, 0.2184], ["C", "2i", 0.1519, 0.6041, 0.8935], ["C", "2i", 0.1739, 0.1564, 0.4439], ["C", "2i", 0.1827, 0.23, 0.0026], ["C", "2i", 0.197, 0.4685, 0.3925], ["C", "2i", 0.2564, 0.3134, 0.1524], ["C", "2i", 0.3359, 0.206, 0.7318], ["C", "2i", 0.3595, 0.0404, 0.7489], ["C", "2i", 0.3106, 0.2259, 0.4927], ["C", "2i", 0.3246, 0.381, 0.466], ["C", "2i", 0.3434, 0.2311, 0.0677], ["H", "2i", 0.0613, 0.811, 0.6657], ["H", "2i", 0.1787, 0.8692, 0.8005], ["H", "2i", 0.1912, 0.6839, 0.0287], ["H", "2i", 0.1644, 0.0348, 0.463], ["H", "2i", 0.2012, 0.5922, 0.3764], ["H", "2i", 0.2495, 0.166, 0.9365], ["H", "2i", 0.2231, 0.9109, 0.1723], ["H", "2i", 0.2667, 0.6179, 0.205], ["H", "2i", 0.345, 0.5391, 0.8787], ["H", "2i", 0.3887, 0.4831, 0.652], ["H", "2i", 0.3833, 0.3138, 0.2027], ["H", "2i", 0.4059, 0.1625, 0.5509], ["H", "2i", 0.4953, 0.2377, 0.707], ["H", "2i", 0.5363, 0.9456, 0.736], ["H", "2i", 0.4628, 0.8331, 0.9468], ["O", "2i", 0.3303, 0.5265, 0.715], ["N", "2i", 0.4633, 0.4447, 0.5194]], "relaxed_in": "r²SCAN+rVV10", "before_relaxation": {"source": "a measured one from the Crystallography Open Database", "space_group": "P-1", "cell": {"a": 5.869, "b": 8.685, "c": 14.712, "alpha": 87.69, "beta": 84.21, "gamma": 71.61}, "sites": [["C", "2i", 0.0252, 0.389, 0.1746], ["C", "2i", 0.0497, 0.6875, 0.9724], ["C", "2i", 0.0645, 0.2416, 0.3688], ["C", "2i", 0.072, 0.5187, 0.7362], ["C", "2i", 0.0733, 0.3969, 0.3432], ["C", "2i", 0.0794, 0.3415, 0.7515], ["C", "2i", 0.1035, 0.0184, 0.7896], ["C", "2i", 0.1128, 0.8576, 0.1934], ["C", "2i", 0.1251, 0.6973, 0.2126], ["C", "2i", 0.1329, 0.6065, 0.8907], ["C", "2i", 0.1812, 0.1591, 0.4418], ["C", "2i", 0.1917, 0.2271, 0.009], ["C", "2i", 0.2037, 0.4672, 0.3921], ["C", "2i", 0.2685, 0.3051, 0.1553], ["C", "2i", 0.2941, 0.216, 0.7339], ["C", "2i", 0.3049, 0.0557, 0.7523], ["C", "2i", 0.3108, 0.2302, 0.4912], ["C", "2i", 0.3248, 0.3822, 0.4651], ["C", "2i", 0.3514, 0.2241, 0.0728], ["H", "2i", 0.0233, 0.808, 0.6647], ["H", "2i", 0.1125, 0.909, 0.8035], ["H", "2i", 0.1596, 0.6844, 0.0161], ["H", "2i", 0.1727, 0.0539, 0.4582], ["H", "2i", 0.211, 0.5727, 0.3762], ["H", "2i", 0.2477, 0.1708, 0.953], ["H", "2i", 0.253, 0.8824, 0.1684], ["H", "2i", 0.2742, 0.6134, 0.2013], ["H", "2i", 0.2991, 0.5473, 0.8791], ["H", "2i", 0.3653, 0.4859, 0.6605], ["H", "2i", 0.379, 0.3029, 0.1986], ["H", "2i", 0.3888, 0.1752, 0.5422], ["H", "2i", 0.4349, 0.24, 0.709], ["H", "2i", 0.4523, 0.9712, 0.739], ["H", "2i", 0.482, 0.8334, 0.9399], ["O", "2i", 0.3122, 0.5279, 0.7164], ["N", "2i", 0.4591, 0.4478, 0.5199]]}}, "measured": ["Measured at 123 K: a = 5.869 Å, b = 8.685 Å, c = 14.712 Å, α = 87.69°, β = 84.21° and γ = 71.61° (Scott et al., Crystal Growth & Design, 2007; COD 4503950). The relaxed volume is 4.5% smaller. In the measured cell, the relaxed fractional coordinates put the farthest atom 0.47 Å from its measured place."], "notes_on_the_results": {"notes": ["DFT reaches this structure both by itself and after a learned potential has taken the relaxation's first steps. No distortion of lower symmetry was looked for, except any that an order of spins or orbitals brings, so the crystal may be unstable against one.", "The strongest bonds, judged by their lengths, form separate C₃₈H₃₀O₂N₂ groups, and the shortest contact between those is H–N at 1.94 Å. Between atoms other than H it is O–N at 2.90 Å.", "No moments survive from a start with parallel spins.", "The band gap is indirect, from a point near k = (0.14, −0.42, 0.28) to the zone-boundary point k = (0, 0, 0.5). The least direct gap lies at the zone-boundary point k = (0, 0.5, −0.5). Here k is in the reciprocal axes of the conventional cell."]}, "run_times": {"relaxation_and_ground_state": ["The learned potential PET-MAD, first guess at the structure, which DFT may not use (72 atoms): 52 s on 4 vCPUs (AMD EPYC).", "r²SCAN+rVV10 single point, 2 runs (72 atoms, 16 k-points, spin-polarised): 25 to 27 s each on 16 vCPUs (Intel Xeon).", "r²SCAN+rVV10 relaxation, 3 runs (72 atoms): from 23 s (12 k-points, 14 steps) to 43 s (16 k-points, 13 steps) on 16 vCPUs (Intel Xeon), summing to 1.7 min.", "r²SCAN+rVV10 single point with band energies, 2 runs (72 atoms, 16 k-points): 25 s (bands at 31 k-points) and 44 s (bands at 82 k-points) on 16 vCPUs (Intel Xeon).", "Together these used 63 vCPU-minutes."]}}